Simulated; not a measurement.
{"formula": "BaNpTiO6", "space_group": "P-31c", "property": "band gap", "method": {"name": "HSE06, without phonons or spin–orbit coupling", "program": "dft", "known_error": "We have no test on such magnets, and in our tests on four magnetic dioxides of actinides HSE06 missed the measured gap by 0.3 eV on average."}, "notes": ["The least direct gap is taken within one spin.", "Spin–orbit coupling, which is left out, splits a partly filled f shell, and may change this gap markedly.", "The remaining notes are on the crystal's structure and ground state.", "A partly filled 5f shell has several states in r²SCAN, and a calculation can end in one that is up to 0.1 eV per atom above the lowest, with another gap and another ranking of the magnetic orders.", "The ground state's moments on neptunium are the spins alone, without the orbital moments that spin–orbit coupling brings. The real moments on neptunium, and their order, may be quite different, or they may vanish.", "r²SCAN puts the filled 5f levels of neptunium too high and the empty ones too low, so the real gap may be much wider than r²SCAN's, as it was by 1.5 to 2 eV in our tests of three dioxides.", "r²SCAN can choose the wrong magnetic order, or give one to a crystal that really has none."], "caution": "The crystal's structure or ground state is in some doubt; see the notes after the results.", "values": {"band_gap_eV": 3.51, "gap_type": "indirect", "valence_top_at": "Γ", "conduction_bottom_at": "M", "least_direct_gap_eV": 3.66, "least_direct_gap_at": "Γ", "band_gap_with_spin_orbit_eV": null}, "structure": {"cell": {"a": 5.432, "c": 11.334}, "sites": [["Ba", "2b", 0, 0, 0], ["Np", "2c", "1/3", "2/3", 0.25], ["Ti", "2d", "2/3", "1/3", 0.25], ["O", "12i", 0.0119, 0.3878, 0.6538]], "relaxed_in": "r²SCAN", "starting_structure": "a calculated one from the Alexandria database"}, "ground_state": {"method": "r²SCAN", "program": "dft", "energy_above_hull_meV_per_atom": 44, "band_gap_eV": 1.87, "band_gap_with_spin_orbit_eV": 1.65, "magnetic_order": "ferromagnetic", "kind_of_order_is_decided_in_this_method": false}, "notes_on_the_results": {"notes": ["Both edges belong to the majority spin.", "HSE06 with spin–orbit coupling isn't set up here for magnets. The change that the coupling makes in r²SCAN would leave a gap of 3.29 eV, but what it does to this partly filled shell there needn't hold in HSE06.", "The remaining notes are on the crystal's structure and ground state.", "The magnetic order is undecided, since the lowest states are too close to rank with confidence.", "The gap depends on the order: in r²SCAN and on the same k-points, another state, with opposed spins and no net moment, has a gap that is 0.07 eV wider."]}, "run_times": {"this_property": ["HSE06 single point, 2 runs (18 atoms, 32 k-points, spin-polarised): 93 s to 1.9 min each on 16 vCPUs (Intel Xeon).", "PBEsol+U single point, 2 runs (18 atoms, 12 k-points, spin-polarised): 11 to 14 s each on 4 vCPUs (Intel Xeon).", "PBEsol+U search for the lowest filling of the orbitals (18 atoms, 12 k-points, spin-polarised, light settings): 1.7 min on 4 vCPUs (Intel Xeon).", "Together these used 63 vCPU-minutes."]}}